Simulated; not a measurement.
{"formula": "CaBiRhO6", "space_group": "P-31c", "property": "electric field gradients and quadrupole couplings", "method": {"name": "r²SCAN", "program": "dft", "known_error": "In our tests on 74 crystals, none a known magnet or with a U, 83 quadrupole couplings lay typically 10% from the measured ones, but small ones can be far off, and in four salts with nearly degenerate d orbitals Fe's Mössbauer splittings were mostly 1.6 to 3 times too large."}, "notes": ["The gradients are for atoms at rest. Vzz is the tensor's principal value of largest size. A coupling is the size of eQVzz/h, for the isotope's tabulated quadrupole moment Q (Stone, IAEA, INDC(NDS)-0833, 2021, and for Bi arXiv:2503.19488). The gradients are calculated with harder PAW data than usual, which can change the gradients at elements other than Bi by about a tenth.", "Spin–orbit coupling is left out, which can move the gradients at and beside Bi. In our tests it moved some heavy elements' by next to nothing, and Bi's in Bi₂Se₃ by over half.", "The gradients are those of the magnetic state, whose order, uneven filling of the orbitals or slight distortion can give a site a gradient or an asymmetry that the structure's symmetry forbids. Where it makes a site's atoms differ, the largest is given. An NQR line leaves out the hyperfine field of that order, which would split it.", "The remaining notes are on the crystal's structure and ground state.", "Without a U, r²SCAN can turn an insulating oxide or halide with moments into a metal.", "The magnetic orders were compared without spin–orbit coupling, which is strong on Rh, and can change which is lowest.", "r²SCAN can give a metal moments that are too large, or that the real one lacks, and can choose the wrong order."], "caution": "Some of these results are doubtful; see the notes after them.", "structure": {"cell": {"a": 5.371, "c": 9.822}, "sites": [["Ca", "2b", 0, 0, 0], ["Bi", "2c", "1/3", "2/3", 0.25], ["Rh", "2d", "2/3", "1/3", 0.25], ["O", "12i", 0.0262, 0.3743, 0.6391]], "relaxed_in": "r²SCAN", "starting_structure": "a calculated one from the Alexandria database"}, "values": {"sites": {"Ca": {"Vzz_1e21_V_per_m2": -0.6, "asymmetry": 0.0, "isotope": "43Ca", "quadrupole_coupling_size_MHz": 0.596, "highest_NQR_line_MHz": 0.128}, "Bi": {"Vzz_1e21_V_per_m2": 18.8, "asymmetry": 0.0, "Vzz_axis": "along c", "isotope": "209Bi", "quadrupole_coupling_size_MHz": 192, "highest_NQR_line_MHz": 32.0}, "Rh": {"Vzz_1e21_V_per_m2": null}, "O": {"Vzz_1e21_V_per_m2": -8.28, "asymmetry": 0.77, "isotope": "17O", "quadrupole_coupling_size_MHz": 5.12, "highest_NQR_line_MHz": 1.41}}}, "ground_state": {"method": "r²SCAN", "program": "dft", "energy_above_hull_meV_per_atom": 73, "magnetic_order": "antiferromagnetic", "kind_of_order_is_decided_in_this_method": false}, "notes_on_the_results": {"notes": ["In 10²¹ V/m², Vzz comes out as +0.01 (asymmetry 0.00) at Rh. That isn't given as a value, since it changes much with the k-points.", "By Löwdin's projections, Bi's p orbital along the axis of Vzz holds 0.52 electrons, and the two across it 0.56 each on average. These counts move charge from anions to cations, so they compare only between sites with like neighbours, and to about 0.03 electron. In our tests an imbalance of under 0.2 electron followed the gradient poorly.", "At Ca and O, a coarser mesh of k-points may change the gradient by up to a quarter, or by 0.04 × 10²¹ V/m² where it is small.", "The remaining notes are on the crystal's structure and ground state.", "The magnetic order is undecided, since the lowest states are too close to rank with confidence.", "The Rh ions lie on a symmetry axis and, by a rough count from the net moment, may have their d level partly filled. Uniform strains that split it led to no clearly lower state, but no run started from a Jahn–Teller distortion that alternates from ion to ion. So r²SCAN could have missed a gap that needs such a distortion, or an order of the orbitals or charges."]}, "run_times": {"this_property": ["r²SCAN single point with electric field gradients, 2 runs (18 atoms, spin-polarised, 800 eV cutoff): 80 s (405 k-points) and 2.9 min (1,008 k-points) on 16 vCPUs (AMD EPYC).", "r²SCAN single point (18 atoms, 600 k-points, spin-polarised): 58 s on 16 vCPUs (AMD EPYC).", "Together these used 83 vCPU-minutes."]}}